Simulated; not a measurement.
{"formula": "CaPu2Te4", "space_group": "I-42d", "property": "magnetic ground state among collinear orders", "method": {"name": "r²SCAN+rVV10", "program": "dft", "known_error": "On compounds of Ce, Yb and the actinides in our tests, it told rightly whether a magnet has a net moment or is an antiferromagnet in 29 of 41, and gave moments to 30 of 43 that have no magnetic order."}, "notes": ["The moments are spins alone, and a site's is that within a sphere whose radius is about 0.4 of its atom's shortest bond.", "The values with spin–orbit coupling rest on a further run, with no atom moved and the spins started along c. All the others leave it out. A small change in an actinide's spin doesn't show that the coupling matters little.", "A partly filled 5f shell has several states in r²SCAN, and a calculation can end in one that is up to 0.1 eV per atom above the lowest, with another gap and another ranking of the magnetic orders.", "The moments on plutonium are the spins alone, without the orbital moment, which opposes the spin and is usually as large or larger. The real moments on plutonium, and their order, may be quite different, or they may vanish. With five 5f electrons plutonium's real moment is about 1 μB at most, and with six it is zero, so a larger spin here doesn't mean a larger real moment.", "The ground state's two gaps alone don't show whether spin–orbit coupling has inverted the bands.", "With spin–orbit coupling a gap in r²SCAN+rVV10 is usually too narrow, unless the bands are inverted, so it needn't be nearer the real one than the gap without."], "caution": "Some of these results are doubtful; see the notes after them.", "values": {"magnetic_order": "ferromagnetic", "kind_of_order_is_decided_in_this_method": true, "net_moment_μB_per_formula_unit": 10.0, "magnetisation_T": 0.55, "site_moments_μB": {"Pu": 5.0, "Te": -0.11}, "with_spin_orbit": {"sizes_of_spin_moments_μB": {"Pu": 4.82}, "net_spin_moment_μB_per_formula_unit": 9.72}, "without_it_on_the_same_k_points": {"sizes_of_spin_moments_μB": {"Pu": 5.01}, "net_spin_moment_μB_per_formula_unit": 10.0}, "list_of_orders": [{"order": "parallel spins", "energy_meV_per_magnetic_atom": 0}, {"order": "spins opposed in 1/4 of the Pu–Pu pairs at 4.41 Å, half at 5.25 Å and 3/4 at 6.46 Å", "energy_meV_per_magnetic_atom": 5.5}, {"order": "spins opposed in half of the Pu–Pu pairs at 4.41 Å, none at 5.25 Å and half at 6.46 Å", "energy_meV_per_magnetic_atom": 15.1}, {"order": "spins opposed in half of the Pu–Pu pairs at 4.41 Å, all at 5.25 Å and half at 6.46 Å", "energy_meV_per_magnetic_atom": 15.6}, {"order": "spins opposed in all of the Pu–Pu pairs at 4.41 Å, none at 5.25 Å and all at 6.46 Å", "energy_meV_per_magnetic_atom": 18.4}]}, "structure": {"cell": {"a": 9.407, "c": 9.536}, "sites": [["Ca", "4a", 0, 0, 0], ["Pu", "8d", 0.3759, 0.25, 0.125], ["Te", "16e", 0.0754, 0.1769, 0.3048]], "relaxed_in": "r²SCAN+rVV10", "starting_structure": "a calculated one from the Alexandria database"}, "ground_state": {"method": "r²SCAN+rVV10", "program": "dft", "energy_above_hull_meV_per_atom": 15}, "notes_on_the_results": {"notes": ["By their coarse meshes of k-points, the list's energies can be several meV off.", "The pairs that Te bridges at over 140° are Pu–Te–Pu at 6.46 Å (161°).", "This is the lowest state found from six collinear starts. The list's distances and energies, per Pu, are from rougher runs with fewer k-points, on the structure relaxed from parallel spins. With the full k-points, and relaxed only where that promised a gain, the best other state lies 5.6 meV per Pu higher. The list leaves out further states, from +21 up.", "In r²SCAN+rVV10, a gap as narrow as this crystal's is often half the real one, or less."]}}